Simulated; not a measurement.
{"formula": "AgCd2AlS4", "space_group": "I-42m", "property": "point defect", "of": {"defect": "In on Cd's site"}, "method": {"name": "r²SCAN supercell at one k-point, searched from several starting structures in PBEsol, corrected for its size, and set against HSE06's band edges", "program": "VASP 6.6.1, with our DFT code for the band edges and the permittivity, and pydefect 0.10.1 for the correction"}, "notes": ["Charges from +1 to −1 were calculated, in a supercell of 48 atoms whose images lie 10.7 Å apart. There, at one mean-value k-point, away from Γ, VASP relaxed ten defect structures with PBEsol, and then, with r²SCAN, the best at each charge that the defect held. A relaxation stops, often at its first step in the second functional, once it is predicted to gain under 4 meV more in the first or 8 meV in the second, and that gain is counted. One that runs out of steps may have up to 50 meV left. The size correction (after Kumagai and Oba) uses a static permittivity of 8.3 to 8.6 by axis.", "The remaining notes are on the crystal's structure and ground state.", "r²SCAN puts Cu's and Ag's filled d levels too high, so such a compound's gap is typically 0.6 to 1.1 eV too narrow, and can close."], "caution": "Some of these results are doubtful; see the notes after them.", "structure": {"cell": {"a": 5.818, "c": 10.997}, "sites": [["Ag", "2a", 0, 0, 0], ["Cd", "4d", 0, 0.5, 0.25], ["Al", "2b", 0, 0, 0.5], ["S", "8i", 0.2271, 0.2271, 0.3843]], "relaxed_in": "r²SCAN", "starting_structure": "a calculated one, made by putting other elements into a structure from the Materials Project or the Crystallography Open Database and relaxing it with the learned potential PET-OMat"}, "values": {"host_band_gap_eV": 2.47, "stable_charges": [1, 0], "further_charges_may_be_stable": true, "transition_levels": [{"charges": "+1/0", "above_valence_band_eV": null, "below_conduction_band_eV": null}], "formation_energy_with_fermi_level_at_valence_band_top_eV": {"+1": -1.24, "0": null, "-1": 3.88}, "formation_energy_with_fermi_level_in_mid_gap_eV": -0.01, "growth_for_these_energies": {"favours_the_defect": "most", "chemical_potentials_from_elements_at_0_K_eV": {"In": -0.85, "Cd": -0.83}, "in_equilibrium_with": ["elemental Ag", "solid CdS from the Materials Project", "solid AgAlS₂ from the Materials Project", "solid CdAl₂S₄ from the Materials Project", "solid CdIn₂S₄ from the Materials Project"]}, "unpaired_electrons": {"+1": 0, "0": 1}}, "ground_state": {"method": "r²SCAN", "program": "our DFT code", "energy_above_hull_meV_per_atom": 0, "magnetic_order": "none"}, "notes_on_the_results": {"notes": ["Aligned by the mean electrostatic potential, HSE06's valence-band top lies 0.52 eV below r²SCAN's, and its conduction-band bottom 0.17 eV above r²SCAN's, whose gap is 1.79 eV with the supercell's settings. Unless it is said below, a deep level stays put while those edges move, so its depth changes by that edge's shift.", "It isn't known whether the defect can turn negative.", "At a charge of +1, it has 4 S at 2.49 Å, where Cd had 4 S at 2.54 Å. At a charge of 0 the defect has the localised electron. 38% of its orbital is on one In, with 46% in all on four S nearby. The In's 4 bonds to S, of 2.49 Å, lengthen by 0.16 Å.", "At a charge of −1 it or the atoms near it can rearrange, but the best such structure that was found misses being stable by 0.43 eV where it comes nearest: it has 4 S at 2.78 to 3.02 Å, 1 Ag at 3.22 Å and 1 Cd at 3.38 Å, where Cd had 4 S at 2.54 Å, and lies 0.8 Å off the site.", "The following capture's numbers are only for information, and aren't settled, since the energy of one of its two charges isn't. At a charge of 0 the defect can capture a hole from the valence-band top, which frees 2.22 eV. The atoms then move, by 2.8 amu^½ Å in mass-weighted distance, and give 0.65 eV to phonons, so the emission peaks at 1.57 eV. Of that relaxation, 0.14 eV is the correction for the cell's size, mostly for the ions' polarisation beyond it. The motion and its forces are only those within the cell. By the forces that set off that motion, the phonons' mean energy is 33 meV, and so the Huang–Rhys factor is 20. That makes the band 0.35 eV wide at half its height in the cold, and 0.46 eV at 300 K. The two states' parabolas cross 0.95 eV up, which is the classical barrier to capture without light. Any error in HSE06's gap passes into these energies.", "At a charge of 0 the electron is loosely trapped. In our tests such ones came out up to 1.1 eV deeper than in HSE06, so that charge's energy and levels aren't settled.", "These numbers aren't settled, and are only for information. With the Fermi level at the valence-band top, the formation energy came out at 0.98 eV at a charge of 0. A localised carrier's energy is from an orbital of the distorted cell without it, and moves with its band edge from r²SCAN to HSE06. Counted from the valence-band top, the runs put the level (+1/0) at 2.22 eV.", "With the Fermi level less than 1.24 eV above the valence-band top its energy is below zero, so it would form until it had pushed the Fermi level back.", "Only the nearest neighbours are listed, so longer bonds may be left out. HSE06 often makes so wide a gap too narrow, by a few tenths of an eV or, in the widest, by over 2 eV, so levels may lie further from one edge or both than is given, and one just inside the true gap may be missed. The edges' error also passes into the formation energies of charged states, and of those with a shallow or localised carrier."], "on_the_method": {"known_error": "Twenty donors' levels were 0.15 eV from measured ones on average, but the seven deeper than 0.1 eV were 0.4 off and the worst 1.4; formation energies were 0.5 eV off for Schottky and Frenkel pairs, nearly all in halides, and a like calculation of neutral oxygen vacancies was 0.8 eV off."}}, "run_times": {"this_property": ["Our DFT code, r²SCAN single point (8 atoms, 75 k-points): 7 s on 4 vCPUs (AMD EPYC).", "Our DFT code, HSE06 single point with band energies (8 atoms, 75 k-points, bands at 2 k-points): 58 s on 16 vCPUs (AMD EPYC).", "Our DFT code, r²SCAN single point with band energies (8 atoms, 5×5×5 k-mesh, bands at 4 k-points): 8 s on 4 vCPUs (AMD EPYC).", "Our DFT code, r²SCAN DFPT Γ-point phonons, permittivity and Born charges with their ground state (8 atoms, 75 k-points, further k-points of its own for the field's response): 75 s on 4 vCPUs (Intel Xeon 6975P-C).", "pydefect, finite-size charge corrections, 14 runs: 2 to 3 s each on 4 vCPUs (AMD EPYC), summing to 31 s.", "Its runs, timed or not, include those on the perfect crystal, and any on an element, but not those behind its hull of competing phases."]}}